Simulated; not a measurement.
{"series": "infrared bands: dissociative adsorption, as the face changes (reaction: Si₂H₆(g) → SiH₃* + SiH₃*; crystal: Si; cover of the other sites: H)", "what_changes": "the face", "about": "These values are gathered from the members' own records, and the series may have further members that aren't given here. A pair of members is compared in the methods that have both. The methods disagree on it if two put it in opposite orders, each by more than any stated margin, and it's otherwise too close to tell if one is within that margin. Signs are counted likewise. A percentage is null where the mean size is within the margin. Agreement between methods doesn't show that they're right.", "quantities": [{"quantity": "the harmonic wavenumber of the mean M–H stretch of MH₃, after the step, in cm⁻¹", "methods_and_checks": ["Plane-wave PAW DFT on slabs in VASP 6.6.1, with each method's force constants at its own minimum, for the atoms around the named group alone. In the quantity's name, M stands for an added group's central atom, A for one of the face's own atoms other than C, N, O or a chalcogen, and Hal for a halogen. A mean is over r²SCAN+rVV10's modes of that motion, by our code's assignment, whatever their phase or intensity, so neither it nor a highest mode need be where a member's band peaks. The other methods' modes are matched to those. Anharmonicity, which these values lack, lowers a stretch of H by about 4%, or more if it's hydrogen-bonded. Against 31 measured bands of groups on semiconductors, r²SCAN+rVV10's wavenumbers (with anharmonicity for stretches of H, and otherwise harmonic) are a median 0.6% off, or 12 cm⁻¹, with 12 too high. 30 are within 6%, and the worst is 7% off. Of 23 differences of 20 cm⁻¹ or more between like bands, 23 have the right sign, and their median error is 30%. That passed our marks, which were a median of 2.5%, nine in ten within 6%, four signs in five, and differences to 50%."], "members": [{"member": "(001)-2×1, at the two atoms of one dimer (bare Si and bare Si)", "note": "Here it's the mean Si–H stretch of SiH₃ on Si.", "r²SCAN+rVV10": 2205.0, "rev-vdW-DF2": 2137.0, "PBEsol": 2139.0}, {"member": "(111), at two neighbouring top atoms (bare Si and bare Si)", "note": "Here it's the mean Si–H stretch of SiH₃ on Si.", "r²SCAN+rVV10": 2208.0, "rev-vdW-DF2": 2138.0, "PBEsol": 2139.0}], "agreement": {"margin": 10.0, "all methods": {"on_each_member's_sign": {"agree": 2, "disagree": 0}, "on_each_pair's_order": {"agree": 0, "disagree": 0, "too_close_to_tell": 1}}, "rev-vdW-DF2 against r²SCAN+rVV10": {"on_each_member's_sign": {"agree": 2, "disagree": 0}, "on_each_pair's_order": {"agree": 0, "disagree": 0, "too_close_to_tell": 1}, "mean_difference": -69.0, "mean_absolute_difference_as_percent_of_the_mean_size": 3.1, "mean_absolute_difference_in_changes_between_members_as_percent_of_their_mean_size": null}, "PBEsol against r²SCAN+rVV10": {"on_each_member's_sign": {"agree": 2, "disagree": 0}, "on_each_pair's_order": {"agree": 0, "disagree": 0, "too_close_to_tell": 1}, "mean_difference": -67.5, "mean_absolute_difference_as_percent_of_the_mean_size": 3.1, "mean_absolute_difference_in_changes_between_members_as_percent_of_their_mean_size": null}}}, {"quantity": "the harmonic wavenumber of the mean umbrella of MH₃, after the step, in cm⁻¹", "methods_and_checks": ["Plane-wave PAW DFT on slabs in VASP 6.6.1, with each method's force constants at its own minimum, for the atoms around the named group alone. In the quantity's name, M stands for an added group's central atom, A for one of the face's own atoms other than C, N, O or a chalcogen, and Hal for a halogen. A mean is over r²SCAN+rVV10's modes of that motion, by our code's assignment, whatever their phase or intensity, so neither it nor a highest mode need be where a member's band peaks. The other methods' modes are matched to those. Anharmonicity, which these values lack, lowers a stretch of H by about 4%, or more if it's hydrogen-bonded. Against 31 measured bands of groups on semiconductors, r²SCAN+rVV10's wavenumbers (with anharmonicity for stretches of H, and otherwise harmonic) are a median 0.6% off, or 12 cm⁻¹, with 12 too high. 30 are within 6%, and the worst is 7% off. Of 23 differences of 20 cm⁻¹ or more between like bands, 23 have the right sign, and their median error is 30%. That passed our marks, which were a median of 2.5%, nine in ten within 6%, four signs in five, and differences to 50%."], "members": [{"member": "(001)-2×1, at the two atoms of one dimer (bare Si and bare Si)", "note": "Here it's the mean umbrella of SiH₃ on Si.", "r²SCAN+rVV10": 858.0, "rev-vdW-DF2": 830.0, "PBEsol": 804.0}, {"member": "(111), at two neighbouring top atoms (bare Si and bare Si)", "note": "Here it's the mean umbrella of SiH₃ on Si.", "r²SCAN+rVV10": 859.0, "rev-vdW-DF2": 831.0, "PBEsol": 803.0}], "agreement": {"margin": 10.0, "all methods": {"on_each_member's_sign": {"agree": 2, "disagree": 0}, "on_each_pair's_order": {"agree": 0, "disagree": 0, "too_close_to_tell": 1}}, "rev-vdW-DF2 against r²SCAN+rVV10": {"on_each_member's_sign": {"agree": 2, "disagree": 0}, "on_each_pair's_order": {"agree": 0, "disagree": 0, "too_close_to_tell": 1}, "mean_difference": -28.0, "mean_absolute_difference_as_percent_of_the_mean_size": 3.3, "mean_absolute_difference_in_changes_between_members_as_percent_of_their_mean_size": null}, "PBEsol against r²SCAN+rVV10": {"on_each_member's_sign": {"agree": 2, "disagree": 0}, "on_each_pair's_order": {"agree": 0, "disagree": 0, "too_close_to_tell": 1}, "mean_difference": -55.0, "mean_absolute_difference_as_percent_of_the_mean_size": 6.4, "mean_absolute_difference_in_changes_between_members_as_percent_of_their_mean_size": null}}}, {"quantity": "the harmonic wavenumber of the highest heavy-atom stretch of MH₃, after the step, in cm⁻¹", "methods_and_checks": ["Plane-wave PAW DFT on slabs in VASP 6.6.1, with each method's force constants at its own minimum, for the atoms around the named group alone. In the quantity's name, M stands for an added group's central atom, A for one of the face's own atoms other than C, N, O or a chalcogen, and Hal for a halogen. A mean is over r²SCAN+rVV10's modes of that motion, by our code's assignment, whatever their phase or intensity, so neither it nor a highest mode need be where a member's band peaks. The other methods' modes are matched to those. Anharmonicity, which these values lack, lowers a stretch of H by about 4%, or more if it's hydrogen-bonded. Against 31 measured bands of groups on semiconductors, r²SCAN+rVV10's wavenumbers (with anharmonicity for stretches of H, and otherwise harmonic) are a median 0.6% off, or 12 cm⁻¹, with 12 too high. 30 are within 6%, and the worst is 7% off. Of 23 differences of 20 cm⁻¹ or more between like bands, 23 have the right sign, and their median error is 30%. That passed our marks, which were a median of 2.5%, nine in ten within 6%, four signs in five, and differences to 50%."], "members": [{"member": "(001)-2×1, at the two atoms of one dimer (bare Si and bare Si)", "note": "Here it's the highest heavy-atom stretch of SiH₃ on Si.", "r²SCAN+rVV10": 466.0, "rev-vdW-DF2": 451.0, "PBEsol": 453.0}, {"member": "(111), at two neighbouring top atoms (bare Si and bare Si)", "note": "Here it's the highest heavy-atom stretch of SiH₃ on Si.", "r²SCAN+rVV10": 457.0, "rev-vdW-DF2": 443.0, "PBEsol": 447.0}], "agreement": {"margin": 10.0, "all methods": {"on_each_member's_sign": {"agree": 2, "disagree": 0}, "on_each_pair's_order": {"agree": 0, "disagree": 0, "too_close_to_tell": 1}}, "rev-vdW-DF2 against r²SCAN+rVV10": {"on_each_member's_sign": {"agree": 2, "disagree": 0}, "on_each_pair's_order": {"agree": 0, "disagree": 0, "too_close_to_tell": 1}, "mean_difference": -14.5, "mean_absolute_difference_as_percent_of_the_mean_size": 3.1, "mean_absolute_difference_in_changes_between_members_as_percent_of_their_mean_size": null}, "PBEsol against r²SCAN+rVV10": {"on_each_member's_sign": {"agree": 2, "disagree": 0}, "on_each_pair's_order": {"agree": 0, "disagree": 0, "too_close_to_tell": 1}, "mean_difference": -11.5, "mean_absolute_difference_as_percent_of_the_mean_size": 2.5, "mean_absolute_difference_in_changes_between_members_as_percent_of_their_mean_size": null}}}]}